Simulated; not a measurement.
{"formula": "CaScGa2", "space_group": "P4/mmm", "property": "plasma frequency and Fermi velocity", "method": {"name": "r²SCAN", "program": "The DFT code and BoltzTraP2 26.3.1", "known_error": "In our tests on 28 metals, its plasma frequencies missed the measured ones by 13% in the median and were mostly too high, most of all in the magnets Fe and FeSn, at 1.7 and 2.6 times the measured."}, "notes": ["BoltzTraP2 interpolated the bands from 224 irreducible k-points. The sums over the Fermi surface are at 300 K, without spin–orbit coupling. The plasma frequency is Drude's, unscreened. All electrons are taken to have one mean free path λ, which isn't calculated. Correlations that make electrons heavier are left out."], "values": {"plasma_frequency_eV": 4.61, "rms_fermi_velocity_1e5_m_per_s": 6.03, "resistivity_times_mean_free_path_1e-16_ohm_m2": 15.1, "lowest_plasma_frequency_eV": 4.1, "highest_plasma_frequency_eV": 4.84, "resistivity_times_mean_free_path_along_best_axis_1e-16_ohm_m2": 14.2, "resistivity_times_mean_free_path_along_worst_axis_1e-16_ohm_m2": 17.5}, "structure": {"cell": {"a": 3.497, "c": 6.952}, "sites": [["Ca", "1a", 0, 0, 0], ["Sc", "1b", 0, 0, 0.5], ["Ga", "2h", 0.5, 0.5, 0.283]], "relaxed_in": "r²SCAN", "starting_structure": "a calculated one from the Alexandria database"}, "ground_state": {"method": "r²SCAN", "program": "dft", "energy_above_hull_meV_per_atom": 52, "magnetic_order": "none"}, "notes_on_the_results": {"notes": ["The plasma frequency is 4.84 eV in the ab plane and 4.10 along c, with a root mean square of 4.61. On their own k-mesh, these sums have 0.47 states per eV and atom at the Fermi level.", "The resistivity times λ is 14.2 × 10⁻¹⁶ Ω m² in the ab plane and 17.5 along c, with a harmonic mean of 15.1."]}, "run_times": {"this_property": ["r²SCAN single point with band energies, 3 runs (4 atoms, 512 k-points): from 9 s (bands at 105 k-points) to 14 s (bands at 320 k-points) on 4 vCPUs (AMD EPYC), summing to 33 s.", "BoltzTraP2, band interpolation and Boltzmann transport, 2 runs (4 atoms, 5 bands): 16 s (105 irreducible k-points) and 16 s (224 irreducible k-points) on 4 vCPUs (AMD EPYC).", "Together these used 4.3 vCPU-minutes."]}}